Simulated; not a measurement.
{"formula": "Ce3Si6N11", "space_group": "P4bm", "property": "relaxed structure and formation energy", "method": {"name": "r²SCAN", "program": "dft", "known_error": "On compounds other than oxides and halides in our tests, it missed measured formation enthalpies by 0.06 eV per atom and volumes by 1.6% on average."}, "notes": ["A learned potential took the relaxation's first steps, and DFT finished it. No distortion of lower symmetry was looked for, except any that an order of spins or orbitals brings, so the crystal may be unstable against one.", "The hull is built from a list of measured and predicted phases of these elements, in the same method. Most of those were relaxed by a learned potential and then loosely by DFT, which in a few left the potential's cell as it was.", "A label such as Ce1 counts that element's sites, in the structure's order.", "The formation energy is relative to fcc Ce, diamond Si and N₂ molecules.", "Our list of phases has no other structure of this formula, so none was compared.", "r²SCAN leaves the 4f electron of trivalent Ce at the Fermi level, which can make an insulator a metal. A partly filled 4f shell has several states in r²SCAN, and a calculation can end in one that is up to 0.1 eV per atom above the lowest.", "Beside the open 4f shell of trivalent Ce, Eu or Yb, the gap in r²SCAN usually opens at the 4f levels, and was 4 to 8 times too narrow in our tests on five oxides.", "r²SCAN can choose the wrong magnetic order, or give one to a crystal that really has none.", "The moment on Ce is the spin alone, without the orbital moment, which opposes the spin and is usually larger."], "caution": "Some of these results are doubtful; see the notes after them.", "structure": {"cell": {"a": 10.133, "c": 4.853}, "sites": [["Ce", "2a", 0, 0, 0], ["Ce", "4c", 0.1805, 0.6805, 0.0052], ["Si", "4c", 0.3827, 0.8827, 0.0469], ["Si", "8d", 0.0787, 0.2093, 0.5357], ["N", "2b", 0.5, 0, 0.0719], ["N", "4c", 0.3465, 0.8465, 0.7], ["N", "8d", 0.0749, 0.2312, 0.1832], ["N", "8d", 0.0797, 0.8215, 0.6457]], "relaxed_in": "r²SCAN", "before_relaxation": {"source": "a calculated one from the Materials Project", "space_group": "P4bm", "cell": {"a": 10.13, "c": 4.854}, "sites": [["Ce", "2a", 0, 0, 0], ["Ce", "4c", 0.1802, 0.6802, 0.004], ["Si", "4c", 0.3826, 0.8826, 0.0466], ["Si", "8d", 0.0787, 0.2093, 0.5353], ["N", "2b", 0.5, 0, 0.0716], ["N", "4c", 0.3465, 0.8465, 0.6996], ["N", "8d", 0.0748, 0.2311, 0.1829], ["N", "8d", 0.0796, 0.8216, 0.6457]]}}, "values": {"formation_energy_eV_per_atom": -1.503, "energy_above_hull_meV_per_atom": 0, "cohesive_energy_eV_per_atom": 6.13, "band_gap_eV": 0.66, "gap_is_direct": true, "least_direct_gap_eV": 0.66, "density_g_per_cm3": 4.95, "volume_Å3_per_atom": 12.46, "magnetic_order": "ferromagnetic", "kind_of_order_is_decided_in_this_method": false, "net_moment_μB_per_formula_unit": 3.0, "dimensions_of_bonding": 3, "is_polar": true, "nearest_neighbours_Å": {"Si–N": 1.69, "Ce–N": 2.48}, "neighbours": {"Ce1": "8 N at 2.62 Å, 8 Si (4 at 3.19 and 4 at 3.45 Å) and 4 Ce at 3.72 Å", "Ce2": "8 N at 2.48 to 2.87 Å, 5 Si (1 at 2.91, 2 at 3.09 and 2 at 3.35 Å) and 2 Ce at 3.72 Å [2 more N at 3.57 Å]", "Si1": "4 N (1 at 1.69, 2 at 1.73 and 1 at 1.76 Å), 3 Ce (1 at 2.91 and 2 at 3.09 Å) and 4 Si (2 at 2.98 and 2 at 3.07 Å) [SiN₄ tetrahedron, angles 103 to 115°]", "Si2": "4 N at 1.72 to 1.77 Å, 5 Si at 2.98 to 3.20 Å and 1 Ce at 3.19 Å [SiN₄ tetrahedron, angles 102 to 114°]", "N1": "2 Si at 1.69 Å (172° apart) and 2 Ce at 2.61 Å", "N2": "3 Si (1 at 1.76 and 2 at 1.77 Å) and 1 Ce at 2.80 Å", "N3": "2 Si at 1.73 Å (119° apart) and 3 Ce (1 at 2.62, 1 at 2.67 and 1 at 2.87 Å)", "N4": "2 Si at 1.72 and 1.74 Å (136° apart) and 2 Ce at 2.48 and 2.62 Å"}, "lowest_mixture_of_other_formulas": [{"formula": "CeSi3N5", "space_group": "P2_12_12_1", "share_of_atoms": 0.9, "formation_energy_eV_per_atom": -1.451, "structure_is_from": "the Materials Project"}, {"formula": "CeN", "space_group": "Fm-3m", "share_of_atoms": 0.1, "formation_energy_eV_per_atom": -1.7, "structure_is_from": "the Materials Project"}], "energy_above_that_mixture_meV_per_atom": -27}, "notes_on_the_results": {"notes": ["Opposed spins lay about as low or lower in the rougher runs, and that order may not have been relaxed in the structure by which parallel spins then gained, so the kind of order isn't decided.", "Through its 8 N, Ce1 shares faces with 4 Ce, edges with 4 Si, and corners with 8 Si. Through its 8 N, Ce2 shares faces with 2 Ce and 1 Si, edges with 4 Si, and corners with 5 Ce and 6 Si. Through its 4 N, Si1 shares a face with 1 Ce, edges with 2 Ce, and corners with 2 Ce and 5 Si (Si–N–Si 119 to 172°). Through its 4 N, Si2 shares edges with 2 Ce, and corners with 4 Ce and 5 Si (Si–N–Si 118 to 136°).", "The relaxed crystal is itself among the listed phases, one from the Materials Project, and the Materials Project or the COD lists a sample in its space group.", "A distortion to a lower symmetry shifts atoms by up to 0.01 Å, which is averaged out in the structure that is given.", "The band gap is direct, at Γ. Both edges of the gap belong to the majority spin."]}, "run_times": {"relaxation_and_ground_state": ["The learned potential PET-MAD, first guess at the structure, which DFT may not use (40 atoms): 16 s on 4 vCPUs (AMD EPYC).", "r²SCAN single point (40 atoms, 24 k-points, spin-polarised): 7.7 min on 4 vCPUs (AMD EPYC).", "r²SCAN single point, 38 runs: from 51 s (40 atoms, 90 k-points, light settings) to 36 min (40 atoms, 90 k-points, spin-polarised, light settings) on 16 vCPUs, summing to 5.8 h.", "r²SCAN relaxation, 9 runs (spin-polarised): from 7.4 min (40 atoms, 32 k-points, 7 steps) to 36 min (80 atoms, 3×3×3 k-mesh, 8 steps) on 16 vCPUs (AMD EPYC), summing to 2.6 h.", "r²SCAN relaxation, 2 runs (40 atoms, spin-polarised, 6 steps): 22 min (72 k-points) and 23 min (180 k-points) on 32 vCPUs (AMD EPYC).", "r²SCAN relaxation, with its SCF unconverged (40 atoms, 32 k-points, spin-polarised): 2.5 min on 16 vCPUs (AMD EPYC).", "r²SCAN single point, with its SCF unconverged, 2 runs (40 atoms, 72 k-points, spin-polarised): 5.5 to 8.6 min each on 16 vCPUs (AMD EPYC).", "r²SCAN single point with band energies, 2 runs (40 atoms, 72 k-points, spin-polarised): 6.9 min (bands at 4 k-points) and 15 min (bands at 68 k-points) on 16 vCPUs.", "r²SCAN single point with band energies, with its SCF unconverged (40 atoms, 72 k-points, bands at 4 k-points, spin-polarised): 6.9 min on 16 vCPUs (AMD EPYC).", "Together these used 171 vCPU-hours."]}}